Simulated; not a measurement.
{"formula": "Tl2PbBr4", "space_group": "Pbam", "property": "band gap", "method": {"name": "HSE06, without phonons or spin–orbit coupling, but for the values that name the coupling", "program": "dft", "known_error": "In our tests on ten halides of Tl or Pb, HSE06 without spin–orbit coupling missed the measured gap by 0.3 eV on average, either way."}, "notes": ["The change that spin–orbit coupling makes to the gap is from HSE06 made self-consistent with it.", "If this is a halide perovskite, its gap with the coupling is far too narrow: in our tests by 0.5 eV with germanium, and in static cubic cells by 1.1 to 2.1 with tin and 1.5 with lead.", "Coordinates of k are in the reciprocal axes of the conventional cell."], "structure": {"cell": {"a": 8.361, "b": 13.059, "c": 4.563}, "sites": [["Tl", "4g", 0.089, 0.3193, 0], ["Pb", "2b", 0, 0, 0.5], ["Br", "4g", 0.2265, 0.0582, 0], ["Br", "4h", 0.1349, 0.7878, 0.5]], "relaxed_in": "r²SCAN+rVV10", "starting_structure": "a guess, made by putting other elements into another crystal's structure, and relaxing or resizing it with learned potentials"}, "values": {"band_gap_eV": 3.3, "gap_type": "indirect", "valence_top_at": "Γ", "conduction_bottom_at": "zone-boundary point k = (0.5, 0.5, 0)", "least_direct_gap_eV": 3.45, "least_direct_gap_at": "Γ", "band_gap_with_spin_orbit_eV": 2.89, "least_direct_gap_with_spin_orbit_eV": 2.95}, "ground_state": {"method": "r²SCAN+rVV10", "program": "dft", "energy_above_hull_meV_per_atom": 27, "band_gap_eV": 2.86, "band_gap_with_spin_orbit_eV": 2.46, "magnetic_order": "none"}, "run_times": {"this_property": ["HSE06 single point with band energies (14 atoms, 30 k-points, bands at 5 k-points): 57 s on 32 vCPUs (Intel Xeon).", "HSE06 single point (14 atoms, 8 k-points): 17 s on 16 vCPUs (Intel Xeon).", "HSE06+SOC single point (14 atoms, 8 k-points): 1.7 min on 16 vCPUs (Intel Xeon).", "Together these used 62 vCPU-minutes."]}}